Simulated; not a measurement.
{"series": "The Zr–Al system", "what_changes": "the share of Al, and with it the structure", "about": "These values are gathered from the members' own records, and the series may have further members that aren't given here. A pair of members is compared in the methods that have both. The methods disagree on it if two put it in opposite orders, each by more than any stated margin, and it's otherwise too close to tell if one is within that margin. Signs are counted likewise. A percentage is null where the mean size is within the margin. Agreement between methods doesn't show that they're right.", "quantities": [{"quantity": "the mean ρλ at 295 K, in 1e-16 Ω m²", "methods_and_checks": ["Plane-wave PAW DFT in our DFT code, on perfect crystals, each at its functional's own 0 K lattice."], "members": [{"member": "Cu (fcc), as the reference", "r²SCAN": 6.57, "PBEsol": 6.52, "RPBE": 6.92, "r²SCAN with spin–orbit coupling": 6.58, "LAK": 6.59, "TASK": 6.57, "HSE06": 6.58, "r²SCAN in VASP": 6.57}, {"member": "Zr3Al (L12)", "note": "In HSE06 the program warned of a possible lower state, with a gap or unpaired spins, though true metals can get that warning too. A search of the primitive cell found none.", "r²SCAN": 14.6, "PBEsol": 14.4, "RPBE": 14.9, "r²SCAN with spin–orbit coupling": 14.6, "LAK": 14.4, "TASK": 14.5, "HSE06": 14.7}, {"member": "Zr4Al3 (space group P6/mmm)", "r²SCAN": 17.2, "PBEsol": 15.4, "RPBE": 17.2, "r²SCAN with spin–orbit coupling": 17.3, "LAK": 18.5, "TASK": 18.1, "HSE06": 19.3}, {"member": "ZrAl (CrB type)", "note": "In HSE06 the program warned of a possible lower state, with a gap or unpaired spins, though true metals can get that warning too. A search of the primitive cell found none.", "r²SCAN": 13.1, "PBEsol": 12.9, "RPBE": 13.2, "r²SCAN with spin–orbit coupling": 13.0, "LAK": 13.1, "TASK": 13.2, "HSE06": 13.3}, {"member": "Al3Zr (D023)", "r²SCAN": 19.2, "PBEsol": 19.0, "RPBE": 19.6, "r²SCAN with spin–orbit coupling": 19.3, "LAK": 19.2, "TASK": 19.5, "HSE06": 19.4}, {"member": "Al3Zr (L12)", "r²SCAN": 9.72, "PBEsol": 9.48, "RPBE": 9.71, "r²SCAN with spin–orbit coupling": 9.73, "LAK": 9.78, "TASK": 10.2, "HSE06": 9.81}], "agreement": {"margin": 0.05, "PBEsol against r²SCAN": {"on_each_member's_sign": {"agree": 6, "disagree": 0}, "on_each_pair's_order": {"agree": 15, "disagree": 0}, "mean_difference": -0.448, "mean_absolute_difference_as_percent_of_the_mean_size": 3.3, "mean_absolute_difference_in_changes_between_members_as_percent_of_their_mean_size": 10.2}, "RPBE against r²SCAN": {"on_each_member's_sign": {"agree": 6, "disagree": 0}, "on_each_pair's_order": {"agree": 15, "disagree": 0}, "mean_difference": 0.19, "mean_absolute_difference_as_percent_of_the_mean_size": 1.4, "mean_absolute_difference_in_changes_between_members_as_percent_of_their_mean_size": 3.8}, "r²SCAN with spin–orbit coupling against r²SCAN": {"on_each_member's_sign": {"agree": 6, "disagree": 0}, "on_each_pair's_order": {"agree": 15, "disagree": 0}, "mean_difference": 0.02, "mean_absolute_difference_as_percent_of_the_mean_size": 0.4, "mean_absolute_difference_in_changes_between_members_as_percent_of_their_mean_size": 1.5}, "LAK against r²SCAN": {"on_each_member's_sign": {"agree": 6, "disagree": 0}, "on_each_pair's_order": {"agree": 15, "disagree": 0}, "mean_difference": 0.197, "mean_absolute_difference_as_percent_of_the_mean_size": 2.0, "mean_absolute_difference_in_changes_between_members_as_percent_of_their_mean_size": 8.8}, "TASK against r²SCAN": {"on_each_member's_sign": {"agree": 6, "disagree": 0}, "on_each_pair's_order": {"agree": 15, "disagree": 0}, "mean_difference": 0.28, "mean_absolute_difference_as_percent_of_the_mean_size": 2.3, "mean_absolute_difference_in_changes_between_members_as_percent_of_their_mean_size": 7.6}, "HSE06 against r²SCAN": {"on_each_member's_sign": {"agree": 6, "disagree": 0}, "on_each_pair's_order": {"agree": 15, "disagree": 0}, "mean_difference": 0.45, "mean_absolute_difference_as_percent_of_the_mean_size": 3.4, "mean_absolute_difference_in_changes_between_members_as_percent_of_their_mean_size": 12.5}}}, {"quantity": "the bulk's mean phonon-limited resistivity at 295 K, in µΩ cm", "methods_and_checks": [{"for": ["Cu (fcc), as the reference"], "about": "Plane-wave PAW DFT in our DFT code, on perfect crystals, each at its functional's own 0 K lattice. The linearised Boltzmann equation was solved with harmonic phonons and their couplings from density-functional perturbation theory. It leaves out thermal expansion, anharmonicity, defects, and scattering by other electrons or by spins. A mean resistivity is that of the mean conductivity. A mean free path is the Fermi surface's ρλ over the resistivity, unless it's weighted by the current. This method passed its lab check on elemental metals. At room temperature the main method differed from the measured phonon-limited resistivities of 7 nonmagnetic cubic metals by 8% on average (6 too low), and gave no value for one hexagonal one. In the one magnet, whose scattering by spins it leaves out, it was 55% too low. It differed from less certain values for Ru by 13% on average (all too low)."}, {"for": ["Zr3Al (L12)", "Zr4Al3 (space group P6/mmm)", "ZrAl (CrB type)", "Al3Zr (D023)", "Al3Zr (L12)"], "about": "Plane-wave PAW DFT in our DFT code, on perfect crystals, each at its functional's own 0 K lattice. The linearised Boltzmann equation was solved with harmonic phonons and their couplings from density-functional perturbation theory. It leaves out thermal expansion, anharmonicity, defects, and scattering by other electrons or by spins. A mean resistivity is that of the mean conductivity. A mean free path is the Fermi surface's ρλ over the resistivity, unless it's weighted by the current. This method missed its lab check. At room temperature the main method differed from the measured phonon-limited resistivities of 10 compounds by a factor of 1.6 on average (7 too low). Studies of one compound can differ by 70%. It differed from 16 less certain values, most of which include defects' resistance, by a factor of 1.9 on average (15 too low)."}], "members": [{"member": "Cu (fcc), as the reference", "r²SCAN": 1.66, "PBEsol": 1.62, "RPBE": 1.87}, {"member": "Zr3Al (L12)", "r²SCAN": 35.9, "PBEsol": 31.0, "RPBE": 34.7, "r²SCAN with spin–orbit coupling": 36.1}, {"member": "Zr4Al3 (space group P6/mmm)", "r²SCAN": 22.2, "PBEsol": 24.6, "RPBE": 25.2, "r²SCAN with spin–orbit coupling": 22.3}, {"member": "ZrAl (CrB type)", "r²SCAN": 29.4, "PBEsol": 33.8, "RPBE": 34.6, "r²SCAN with spin–orbit coupling": 29.4}, {"member": "Al3Zr (D023)", "r²SCAN": 9.99, "PBEsol": 9.75, "RPBE": 10.8, "r²SCAN with spin–orbit coupling": 10.0}, {"member": "Al3Zr (L12)", "r²SCAN": 9.81, "PBEsol": 9.11, "RPBE": 10.3, "r²SCAN with spin–orbit coupling": 9.87}], "agreement": {"margin": 0.05, "PBEsol against r²SCAN": {"on_each_member's_sign": {"agree": 6, "disagree": 0}, "on_each_pair's_order": {"agree": 14, "disagree": 1}, "mean_difference": 0.153, "mean_absolute_difference_as_percent_of_the_mean_size": 11.6, "mean_absolute_difference_in_changes_between_members_as_percent_of_their_mean_size": 23.1}, "RPBE against r²SCAN": {"on_each_member's_sign": {"agree": 6, "disagree": 0}, "on_each_pair's_order": {"agree": 15, "disagree": 0}, "mean_difference": 1.42, "mean_absolute_difference_as_percent_of_the_mean_size": 10.0, "mean_absolute_difference_in_changes_between_members_as_percent_of_their_mean_size": 16.8}, "r²SCAN with spin–orbit coupling against r²SCAN": {"on_each_member's_sign": {"agree": 5, "disagree": 0}, "on_each_pair's_order": {"agree": 10, "disagree": 0}, "mean_difference": 0.074, "mean_absolute_difference_as_percent_of_the_mean_size": 0.3, "mean_absolute_difference_in_changes_between_members_as_percent_of_their_mean_size": 0.7}}}, {"quantity": "the mean resistivity of a 10 nm square line with diffuse walls at 295 K, in µΩ cm", "methods_and_checks": ["Plane-wave PAW DFT in our DFT code, on perfect crystals, each at its functional's own 0 K lattice. Each film or square line is a flawless single crystal at 295 K, with the bulk's bands, and with walls that are assumed to scatter every electron diffusely. Grain boundaries, liners, surface states and confinement are left out, so the narrowest widths only show that model's limit. It's solved in the relaxation-time approximation, in which each state takes the transport time of the nearest patch of the Fermi surface in the bulk's full Boltzmann solution for scattering by phonons. A mean is over 192 evenly spread orientations, as for long grains in series. This model passed its lab check on elemental metals' films. With diffuse faces the main method differed from 16 measured rises in resistivity of thin single-crystal films, of 6 elemental metals and nearly all from one laboratory, by 39% on average (12 too low), where our limit for passing is 50%, and gave about half of the one magnet's. It differed from 12 less certain values by a factor of 1.5 on average. An earlier study of this model missed a stricter limit on more films. Lines are unchecked. No compound has a firm check."], "members": [{"member": "Cu (fcc), as the reference", "r²SCAN": 8.12, "PBEsol": 8.03, "RPBE": 8.68}, {"member": "Zr3Al (L12)", "r²SCAN": 49.1, "PBEsol": 44.2, "RPBE": 48.4, "r²SCAN with spin–orbit coupling": 49.3}, {"member": "Zr4Al3 (space group P6/mmm)", "r²SCAN": 43.9, "PBEsol": 44.0, "RPBE": 47.3, "r²SCAN with spin–orbit coupling": 44.1}, {"member": "ZrAl (CrB type)", "r²SCAN": 53.7, "PBEsol": 60.3, "RPBE": 60.5, "r²SCAN with spin–orbit coupling": 53.8}, {"member": "Al3Zr (D023)", "r²SCAN": 32.2, "PBEsol": 32.0, "RPBE": 33.8, "r²SCAN with spin–orbit coupling": 32.3}, {"member": "Al3Zr (L12)", "r²SCAN": 19.1, "PBEsol": 18.2, "RPBE": 19.6, "r²SCAN with spin–orbit coupling": 19.1}], "agreement": {"margin": 0.2, "PBEsol against r²SCAN": {"on_each_member's_sign": {"agree": 6, "disagree": 0}, "on_each_pair's_order": {"agree": 14, "disagree": 0, "too_close_to_tell": 1}, "mean_difference": 0.102, "mean_absolute_difference_as_percent_of_the_mean_size": 6.2, "mean_absolute_difference_in_changes_between_members_as_percent_of_their_mean_size": 18.4}, "RPBE against r²SCAN": {"on_each_member's_sign": {"agree": 6, "disagree": 0}, "on_each_pair's_order": {"agree": 15, "disagree": 0}, "mean_difference": 2.03, "mean_absolute_difference_as_percent_of_the_mean_size": 6.6, "mean_absolute_difference_in_changes_between_members_as_percent_of_their_mean_size": 14.3}, "r²SCAN with spin–orbit coupling against r²SCAN": {"on_each_member's_sign": {"agree": 5, "disagree": 0}, "on_each_pair's_order": {"agree": 10, "disagree": 0}, "mean_difference": 0.12, "mean_absolute_difference_as_percent_of_the_mean_size": 0.3, "mean_absolute_difference_in_changes_between_members_as_percent_of_their_mean_size": 0.6}}}]}